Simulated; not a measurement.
{"fragment": "SiF2N(CH3)2", "formula": "SiC2H6NF2", "face": "CoSi(100)", "about": "Part of a network of reactions for the thermal atomic layer deposition of CoSi on itself. The slab was cut from the crystal at rev-vdW-DF2's lattice (a = 4.419 Å), and is 7.5 Å thick, with its lowest 50% of atoms held and Co and Si outermost. In rev-vdW-DF2 it had the lowest surface energy, by only 1 to 3%, of 29 endings of 6 low-index faces that aren't polar, each in its smallest cell, at chemical potentials midway between those of the film's equilibria with its two neighbouring solids. In rev-vdW-DF2's tests of this slab with Cl, CO and an adatom, a finer k-mesh than the energies' moved an energy of adsorption by up to 0.008 eV (0.5%), a wider cell (where the site was the same) by 0.005 eV (0.3%), and more held layers by 0.01 eV (0.7%), where the percentages are of those energies' mean size. The clean slab has no moment in rev-vdW-DF2, but r²SCAN+rVV10 has a magnetic state that is 20 meV an atom lower, which isn't used.", "method": "Plane-wave PAW DFT. rev-vdW-DF2 made the structures and vibrations, from starts that learned potentials proposed, and r²SCAN+rVV10, optB88-vdW and RPBE are single points on those structures. optB88-vdW is close kin to rev-vdW-DF2, so their agreement shows little, and RPBE has no dispersion, so it binds large fragments too weakly. A star marks what is adsorbed. Each fragment is alone in its cell on a clean face, where a film that grows is crowded and rough. Energies are electronic, with no zero-point energy unless they say so. The slab is Co48Si48, with its lowest 48 atoms held, in a cell of 1.17 nm² by 25 Å, with a dipole correction. Its k-mesh is 2×2 shifted for structures and 3×3 for energies, which are extrapolated from a Gaussian smearing of 0.2 eV. Each energy had a search for lower electronic states. rev-vdW-DF2's also tested for a magnet, and the other methods have spin only where it found one. Free molecules and solids were relaxed in rev-vdW-DF2 too, in cells and meshes of their own, and each method has one cutoff for them and the slab. Atoms count as bonded within 1.22 times the sum of their covalent radii plus 0.1 Å, and hollows of different stacking aren't told apart. Wavenumbers are with the slab held still, so by the reduced mass the stretch of a bond to one of its atoms is too low, by up to about half where that atom is much the lighter.", "search": "The learned potential PET-MAD relaxed 112 starts, which were made by docking it at random sites. It then tried 96 changes to the lowest. Another learned potential relaxed 144 more starts. DFT relaxed 5 of the proposed structures.", "known_errors": ["Against 9 binding energies of H, O and small molecules on Ru, Rh and Ir, derived from measurements, the mean absolute error was 0.33 eV (29% of the mean size) in rev-vdW-DF2, 0.49 (43%) in r²SCAN+rVV10, 0.33 (29%) in optB88-vdW and 0.29 (25%) in RPBE. In rev-vdW-DF2, all of them were too strong. RPBE's error is mostly that of NH₃ and two alkanes, which it binds too weakly or not at all. In rev-vdW-DF2, 7 differences between them of over 0.2 eV (0.61 on average) were 25% off, and 100% had the right sign. So rev-vdW-DF2 missed our pass mark (0.2 eV and 25%, with differences under 50% off and 85% right in sign). Trends between faces are barely tested. No measured case had a halogen, a precursor or a large ligand, or was on Mo or a compound.", "A random 75 early fragments were searched again, about three times as hard and from another seed. In rev-vdW-DF2 that found a state over 0.1 eV lower (3% of a mean formation energy) in 6 of them, by at most 0.8 eV. The larger ones among them had had about 50 to 65 starts on PET-MAD, where later ones have 112."], "first_starts_that_became_something_else_on_PET-MAD": {"SiFN(CH3)2* + F*": 1}, "formation_energy_eV": {"reaction": "2 CH4(g) + NH3(g) + SiH4(g) + 2 HF(g) → SiF2N(CH3)2* + 5.5 H2(g)", "rev-vdW-DF2": -3.07, "r²SCAN+rVV10": -3.21, "optB88-vdW": -3.23, "RPBE": -1.15, "range": "2.08 eV, 78% of their mean size (0.16 eV without RPBE)", "signs": "agree"}, "in_rev-vdW-DF2": {"bonded": "N to 1 Si; Si to 1 Co and 1 Si", "bonds_to_the_slab_Å": {"N5–Si(s)": [1.98], "Si10–Co(s)": [2.16], "Si10–Si(s)": [2.76]}, "own_bonds_Å": {"C1–N5": 1.49, "N5–C6": 1.49, "N5–Si10": 1.9, "Si10–F11": 1.62, "Si10–F12": 1.62}, "bader_charge_e": -0.21, "bader_charges_e": {"C1": 0.29, "N5": -1.48, "C6": 0.28, "Si10": 2.26, "F11": -0.86, "F12": -0.86}, "work_function_eV": {"clean": 4.79, "with_it": 4.62}, "d_band_centre_of_the_bonded_atoms_when_clean_eV": -1.05, "largest_move_of_a_slab_atom_Å": 0.11, "wavenumbers_cm-1": "25 68 87 152 176 185 190 216 233 243 281 321 346 386 502 518 797 827 876 1007 1067 1100 1140 1208 1379 1408 1416 1425 1435 1443 2873 2927 2980 3003 3032 3034", "poses_and_their_eV_above_it_on_the_structures_mesh": [["N to 1 Si; Si to 1 Co and 1 Si", 0.0], ["N to 1 Si; Si to 1 Co and 1 Si", 0.16], ["N to 1 Co; Si to 2 Co and 1 Si", 0.61]], "structure_Å": "C1 0.00 0.00 2.68; H2 0.12 -1.01 2.26; H3 -1.02 0.36 2.45; H4 0.14 -0.04 3.77; N5 1.00 0.92 2.09; C6 0.82 2.29 2.66; H7 0.88 2.25 3.76; H8 1.61 2.96 2.29; H9 -0.17 2.68 2.37; Si10 2.78 0.26 2.08; F11 2.66 -0.95 3.15; F12 3.54 1.40 2.93; Si(s) 1.00 1.01 0.11; Co(s) 3.18 -0.04 -0.03"}, "run_times": ["a search for a fragment's poses with the learned potential PET-MAD (108 atoms): 1,112 s on 16 vCPUs (Intel Xeon).", "relaxations with a learned potential, and not DFT (108 atoms): 22 s on one shared H100.", "rev-vdW-DF2 relaxation of a slab, 6 runs (96 to 108 atoms): 26 to 333 s each on 16 vCPUs (AMD EPYC, Intel Xeon).", "rev-vdW-DF2 single point on a slab, with a search for lower electronic states, 3 runs (96 to 108 atoms): 18 to 459 s each on 16 vCPUs (AMD EPYC).", "r²SCAN+rVV10 single point on a slab, with a search for lower electronic states, 2 runs (96 to 108 atoms): 173 to 541 s each on 16 vCPUs (AMD EPYC, Intel Xeon).", "optB88-vdW single point on a slab, with a search for lower electronic states, 2 runs (96 to 108 atoms): 42 to 167 s each on 16 vCPUs (AMD EPYC, Intel Xeon).", "RPBE single point on a slab, with a search for lower electronic states, 2 runs (96 to 108 atoms): 36 to 59 s each on 16 vCPUs (AMD EPYC).", "rev-vdW-DF2 force constants of an adsorbate by finite differences in the DFT code, 2 runs (108 atoms): 685 to 2,430 s each on 16 vCPUs (AMD EPYC, Intel Xeon)."]}